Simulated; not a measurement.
{"formula": "SrHI3O9", "space_group": "P2_1/c", "property": "an insulator's quasiparticle gap, as photoemission measures it", "method": {"name": "a repeat of G₀W₀, starting from the crystal as relaxed in r²SCAN", "program": "VASP 6.6.1", "settings": {"start": "r²SCAN"}, "as_run": ["VASP couldn't repeat G₀W₀ from r²SCAN. Its runs for the basis gave no result. GW on this cell needed more memory than we give it."], "the_first_calculation_in_general": "One step of many-body perturbation theory corrects a starting functional's band edges for screened exchange and correlation. Excitons, phonons and spin–orbit coupling, which usually lower absorption edges, are left out. Started from r²SCAN it averaged 0.1 eV above 24 simple solids' measured gaps, and started from HSE06 0.3, scattering by 0.2. From r²SCAN, shallow filled d levels left gaps too narrow, by 1.4 eV in CuCl and 0.5 in ZnO, probably partly because our basis is incomplete. Our DFT code calculates the quasiparticle levels. Our own scripts extrapolate them in plane waves and k-points, interpolate the corrections onto the crystal's denser bands, and for heavy atoms may estimate spin–orbit coupling from its effect in r²SCAN."}, "structure": {"cell": {"a": 7.085, "b": 16.1, "c": 7.385, "beta": 93.13}, "sites": [["Sr", "4e", 0.2401, 0.0437, 0.376], ["H", "4e", 0.0545, 0.63, 0.8138], ["I", "4e", 0.1515, 0.2307, 0.0324], ["I", "4e", 0.2667, 0.5256, 0.3772], ["I", "4e", 0.3814, 0.6859, 0.8641], ["O", "4e", 0.1147, 0.5144, 0.1736], ["O", "4e", 0.1401, 0.1849, 0.259], ["O", "4e", 0.1528, 0.1628, 0.6152], ["O", "4e", 0.1764, 0.0547, 0.0191], ["O", "4e", 0.1785, 0.6114, 0.769], ["O", "4e", 0.2198, 0.7455, 0.4695], ["O", "4e", 0.4094, 0.2213, 0.0129], ["O", "4e", 0.4459, 0.615, 0.0454], ["O", "4e", 0.478, 0.0245, 0.8011]], "relaxed_in": "r²SCAN", "starting_structure": "a calculated one from the Open Quantum Materials Database"}, "values": {}, "notes_on_the_results": {"notes": ["VASP couldn't repeat G₀W₀ from r²SCAN. Its runs for the basis gave no result. GW on this cell needed more memory than we give it.", "On its main run's k-points VASP gives 5.37 eV and our DFT code 5.37. VASP's figure is set aside, since the two codes' PAW files differ in so small a basis."]}, "run_times": {"this_calculation": ["VASP, G₀W₀@r²SCAN quasiparticle energies with their ground state, 2 runs (56 atoms, 2 k-points): 73 min (2,340 bands, 105 eV screening cutoff) and 99 min (2,160 bands, 100 eV screening cutoff) on 60 vCPUs (AMD EPYC).", "VASP, G₀W₀@r²SCAN quasiparticle energies with their ground state, out of memory (56 atoms, 2 k-points, 165 eV screening cutoff): 9.4 min on 60 vCPUs (AMD EPYC).", "Together these used 181 vCPU-hours."]}}